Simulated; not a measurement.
{"formula": "CaNiCoF6", "space_group": "P4_2nm", "property": "dielectric response", "method": {"name": "r²SCAN+U (U = 2.4 eV on Ni and 2.3 eV on Co) finite displacements for the vibrations and the Born charges, by forces and Berry phases, and HSE06 perturbation theory for the electronic permittivity, at 0 K, in its magnetic order", "program": "dft", "known_error": "In our tests of this method on magnetic insulators in which HSE06 gave a value, most of them with a U, the electronic permittivity was typically 5% from the measured one (12 crystals, whose mean errors reached 10%), and the static one typically 7% (15, many measured at room temperature, whose mean errors reached 21%)."}, "notes": ["Perturbation theory here doesn't take r²SCAN with spin, so the electronic permittivity is HSE06's, on the same structure.", "The indices and the reflectance, at normal incidence, hold well below the gap and above the vibrations, and the polarisability is by Clausius and Mossotti's relation. A single permittivity is a mean over directions, and the single index and the reflectance follow from the mean electronic permittivity. The principal indices are listed lowest first, and the birefringence is their spread.", "Tensors have x along a and y in the plane of a and b, and a Born tensor is that of the atom at its site's listed position, with a row for each direction of the field. An element's sites are numbered in the structure's order.", "The listed frequencies are harmonic, at Γ and transverse, with each degenerate set given once. Stability away from Γ wasn't calculated.", "The static permittivity is for a cell that keeps its shape, so it leaves out any part from a piezoelectric strain.", "The remaining notes are on the crystal's structure and ground state.", "In our tests on five chlorides and bromides, the gap in r²SCAN with a U was up to 1.5 eV too narrow. We have tested no fluoride, whose gap may be several eV too narrow.", "r²SCAN+U can choose the wrong magnetic order, or give one to a crystal that really has none."], "values": {"static_permittivity": 6.04, "electronic_permittivity": 2.25, "ionic_permittivity": 3.79, "refractive_index": 1.5, "principal_refractive_indices": [1.49, 1.49, 1.52], "birefringence": 0.03, "reflectance_below_the_gap": 0.04, "electronic_polarisability_Å3_per_formula_unit": 8.07, "static_permittivity_tensor": [[6.44, 0, 0], [0, 6.44, 0], [0, 0, 5.25]], "electronic_permittivity_tensor": [[2.22, 0, 0], [0, 2.22, 0], [0, 0, 2.31]], "born_charges_e": [{"site": "Ca", "mean": 2.41, "tensor": [[2.33, -0.14, 0], [-0.14, 2.33, 0], [0, 0, 2.56]]}, {"site": "Ni", "mean": 2.13, "tensor": [[2.06, -0.16, 0], [-0.16, 2.06, 0], [0, 0, 2.25]]}, {"site": "Co", "mean": 2.2, "tensor": [[2.17, -0.17, 0], [-0.17, 2.17, 0], [0, 0, 2.27]]}, {"site": "F1", "mean": -1.12, "tensor": [[-1.03, -0.36, 0], [-0.36, -1.03, 0], [-0.01, -0.01, -1.3]]}, {"site": "F2", "mean": -1.13, "tensor": [[-1.13, -0.45, 0.09], [-0.45, -1.13, 0.09], [0.08, 0.08, -1.12]]}, {"site": "F3", "mean": -1.12, "tensor": [[-1.12, -0.46, -0.08], [-0.46, -1.12, -0.08], [-0.06, -0.06, -1.12]]}], "infrared_active_frequencies_cm-1": [83, 102, 128, 171, 190, 221, 234, 257, 264, 268, 281, 317, 320, 333, 337, 367, 376, 379, 386, 406, 469, 490], "permittivity_that_each_adds": [0.12, 0.0, 0.54, 0.5, 0.55, 0.03, 0.04, 0.03, 0.0, 0.0, 0.05, 0.02, 0.01, 0.04, 0.83, 0.07, 0.0, 0.08, 0.16, 0.71, 0.0, 0.0], "other_optical_frequencies_cm-1": [37, 82, 131, 143, 160, 205, 219, 228, 235, 334, 363, 404, 471, 483, 506], "highest_polar_longitudinal_frequency_cm-1": 532}, "structure": {"cell": {"a": 4.86, "c": 9.736}, "sites": [["Ca", "2a", 0, 0, 0], ["Ni", "2a", 0, 0, 0.3329], ["Co", "2a", 0, 0, 0.6681], ["F", "4c", 0.1794, 0.1794, 0.4978], ["F", "4c", 0.2036, 0.2036, 0.1806], ["F", "4c", 0.2072, 0.2072, 0.8228]], "relaxed_in": "r²SCAN+U (U = 2.4 eV on Ni and 2.3 eV on Co)", "starting_structure": "a calculated one from the Alexandria database"}, "ground_state": {"method": "r²SCAN+U", "program": "dft", "energy_above_hull_meV_per_atom": 45, "magnetic_order": "ferrimagnetic"}, "notes_on_the_results": {"notes": ["Of the 3.79 that the ions add to the mean permittivity, 0.83 comes from the vibration at 337 cm⁻¹ (kinetic energy 62% F, 20% Co and 13% Ni), 0.71 from that at 406 cm⁻¹ (74% F and 19% Ca) and 0.55 from that at 190 cm⁻¹ (78% F and 10% Ca). The lowest vibration that adds 0.1 or more is at 83 cm⁻¹ (50% Ca, 30% F and 15% Co), and adds 0.12. The polar vibrations' mean frequency, weighted by what each adds and taken over inverse squares, is 195 cm⁻¹.", "The lowest optical vibration's kinetic energy is 100% F, and the highest one's 97% F.", "For comparison, the crystal was relaxed again and calculated wholly in PBEsol, with a U of 3.32 eV on Co and 6.2 eV on Ni. Its volume there is 0.4% smaller. Its gap on the k-mesh is then 3.46 eV. That gives a mean electronic permittivity of 2.49 and a static one of 6.46, with the lowest vibration at 50 cm⁻¹. That relaxation, and any run in PBEsol with phonons or Berry phases, count in this record's times, but not in its values."]}, "run_times": {"this_property": ["r²SCAN+U finite-difference Γ-point phonons with their ground state (18 atoms, 75 k-points, spin-polarised): 5.6 min on 16 vCPUs (Intel Xeon).", "r²SCAN+U single point with Berry-phase polarisation, 7 runs (18 atoms, 75 k-points, spin-polarised): 21 to 32 s each on 4 vCPUs (AMD EPYC), summing to 3.5 min.", "r²SCAN+U single point with Berry-phase polarisation, 15 runs (18 atoms, 75 k-points, spin-polarised): 12 to 64 s each on 16 vCPUs, summing to 7.5 min.", "HSE06 single point (18 atoms, 18 k-points, spin-polarised): 70 s on 16 vCPUs (AMD EPYC).", "HSE06 DFPT permittivity and Born charges with their ground state (18 atoms, 18 k-points, further k-points of its own for the field's response, spin-polarised): 3.2 min on 16 vCPUs (AMD EPYC).", "PBEsol+U single point, 5 runs (18 atoms, spin-polarised): from 7 s (32 k-points, light settings) to 32 s (192 k-points) on 4 vCPUs (AMD EPYC), summing to 92 s.", "PBEsol+U search for the lowest filling of the orbitals, 2 runs (18 atoms, 18 k-points, spin-polarised, light settings): 12 to 58 s each on 4 vCPUs (AMD EPYC).", "PBEsol+U relaxation (18 atoms, 75 k-points, spin-polarised, 5 steps): 12 s on 16 vCPUs (AMD EPYC).", "PBEsol+U single point with band energies, 2 runs (18 atoms, 192 k-points, spin-polarised): 15 s (bands at 22 k-points) and 20 s (bands at 49 k-points) on 16 vCPUs (AMD EPYC).", "PBEsol+U DFPT Γ-point phonons, permittivity and Born charges with their ground state (18 atoms, 75 k-points, spin-polarised): 16 min on 16 vCPUs (AMD EPYC).", "Together these used 9.5 vCPU-hours."]}}